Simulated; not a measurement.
{"formula": "V2Mo6Al", "space_group": "C2/m", "property": "relaxed structure and formation energy", "method": {"name": "r²SCAN", "program": "dft", "known_error": "On alloys and other crystals with few anions or none in our tests, it missed measured formation enthalpies by 0.05 eV per atom and volumes by 1.5% on average. Its competing phases and elements may have used any of our builds. Put on one zero, their energies agreed within 0.13 meV per atom in nine of ten, but about one magnetic run in fifty ended in another state."}, "notes": ["A learned potential took the relaxation's first steps, and DFT finished it. No distortion of lower symmetry was looked for, except any that an order of spins or orbitals brings, so the crystal may be unstable against one.", "The hull is built from a list of measured and predicted phases of these elements, in the same method. Most of those were relaxed by a learned potential and then loosely by DFT, which in a few left the potential's cell as it was.", "In our tests the cohesive energies of 22 transition metals missed by 0.4 eV per atom on average, and a compound carries its elements' errors in proportion.", "The states at the Fermi level are averaged over about 0.1 eV.", "A label such as Mo1 counts that element's sites, in the structure's order.", "The formation energy is relative to bcc V, bcc Mo and fcc Al.", "Our list of phases has no other structure of this formula, so none was compared."], "structure": {"cell": {"a": 12.958, "b": 4.369, "c": 5.114, "beta": 111.21}, "sites": [["V", "4i", 0.1121, 0, 0.5755], ["Mo", "4i", 0.2225, 0, 0.1163], ["Mo", "4i", 0.3355, 0, 0.672], ["Mo", "4i", 0.4445, 0, 0.2313], ["Al", "2a", 0, 0, 0]], "relaxed_in": "r²SCAN", "before_relaxation": {"source": "a calculated one from the Alexandria database", "space_group": "C2/m", "cell": {"a": 12.985, "b": 4.398, "c": 5.146, "beta": 111.24}, "sites": [["V", "4i", 0.1122, 0, 0.5751], ["Mo", "4i", 0.2223, 0, 0.1159], ["Mo", "4i", 0.3351, 0, 0.671], ["Mo", "4i", 0.4444, 0, 0.2305], ["Al", "2a", 0, 0, 0]]}}, "values": {"formation_energy_eV_per_atom": -0.098, "energy_above_hull_meV_per_atom": 92, "cohesive_energy_eV_per_atom": 5.29, "band_gap_eV": 0.0, "states_at_fermi_level_per_eV_per_atom": 0.75, "unenhanced_sommerfeld_coefficient_mJ_per_K2_per_mol_of_atoms": 1.77, "density_g_per_cm3": 8.67, "volume_Å3_per_atom": 14.99, "magnetic_order": "none", "dimensions_of_bonding": 3, "is_polar": false, "nearest_neighbours_Å": {"Mo–Mo": 2.6, "V–Mo": 2.61, "Mo–Al": 2.7}, "neighbours": {"V": "11 Mo at 2.61 to 3.16 Å, 1 V at 2.72 Å and 2 Al at 2.77 and 3.02 Å", "Mo1": "4 V (1 at 2.61, 2 at 3.07 and 1 at 3.16 Å), 9 Mo (6 at 2.66 to 2.72 and 3 at 3.12 to 3.13 Å) and 1 Al at 2.72 Å", "Mo2": "9 Mo (5 at 2.66 to 2.71 and 4 at 3.06 to 3.16 Å), 3 V (2 at 2.73 and 1 at 2.75 Å) and 2 Al at 3.09 Å", "Mo3": "8 Mo (4 at 2.60 to 2.72 and 4 at 3.06 to 3.18 Å), 4 V (2 at 2.61 and 2 at 3.13 Å) and 2 Al at 2.70 Å", "Al": "10 Mo (4 at 2.70, 2 at 2.72 and 4 at 3.09 Å) and 4 V (2 at 2.77 and 2 at 3.02 Å)"}, "lowest_mixture_of_other_formulas": [{"formula": "V2Mo3", "space_group": "R-3m", "share_of_atoms": 0.556, "formation_energy_eV_per_atom": -0.137, "structure_is_from": "Alexandria"}, {"formula": "Mo3Al", "space_group": "Pm-3n", "share_of_atoms": 0.444, "formation_energy_eV_per_atom": -0.257, "structure_is_from": "the Materials Project"}], "energy_above_that_mixture_meV_per_atom": 92}, "notes_on_the_results": {"notes": ["No lower state came from starting with parallel or opposed spins. The first, coarse run had moments, which died in the relaxation."]}, "run_times": {"relaxation_and_ground_state": ["The learned potential PET-OMat, first guess at the structure, which DFT may not use (9 atoms): 11 s on 4 vCPUs (AMD EPYC).", "r²SCAN single point, 9 runs (9 atoms): from 11 s (240 k-points, light settings) to 37 s (243 k-points, spin-polarised, light settings) on 4 vCPUs (Intel Xeon), summing to 3.0 min.", "r²SCAN single point, 5 runs: from 9 s (9 atoms, 720 k-points) to 24 s (18 atoms, 128 k-points, spin-polarised, light settings) on 16 vCPUs, summing to 78 s.", "r²SCAN relaxation, 2 runs (9 atoms, 320 k-points, spin-polarised, 7 steps): 16 to 31 s each on 16 vCPUs.", "r²SCAN single point with band energies (9 atoms, 320 k-points, bands at 468 k-points): 9 s on 16 vCPUs (AMD EPYC).", "Together these used 48 vCPU-minutes."]}}